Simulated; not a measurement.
{"formula": "NiSnOS", "space_group": "P-1", "property": "magnetic ordering temperature, exchange couplings and magnons", "method": {"name": "r²SCAN fit to collinear orders' energies, with a classical Monte Carlo", "program": "The DFT code and UppASD 6.0.2", "known_error": "On insulators in our tests, it came within a quarter of the measured ordering temperature for 8 of 17, and was mostly too high."}, "notes": ["These values belong to the calculated collinear order, which may well not be the real one, and another order would have others.", "The couplings are from the energies of collinear orders, with the relaxed crystal held. 24 runs were made, in cells of up to 32 atoms. The k-meshes have 40 to 80 points.", "The Curie–Weiss temperature is much rougher than an ordering temperature, and can have the wrong sign where couplings compete.", "A coupling's neighbours are the number of such pairs that an atom of its first site has, on average.", "With the same couplings, quantum spins S would have mean-field and Curie–Weiss temperatures (S + 1)/S times as large as these classical ones.", "For Cr, Mn, Fe and Ni, r²SCAN's couplings are about 1.2 to 2.2 times too strong (judging by Alaei et al., arXiv:2504.15764). Classical spins order too low, which partly hides that in the temperature.", "The values leave out spin–orbit coupling.", "The remaining notes are on the crystal's structure and ground state.", "r²SCAN can choose the wrong magnetic order, or give one to a crystal that really has none."], "caution": "Some of these results are doubtful; see the notes after them.", "structure": {"cell": {"a": 4.622, "b": 4.905, "c": 6.322, "alpha": 69.49, "beta": 89.71, "gamma": 89.99}, "sites": [["Ni", "2i", 0.2492, 0.2668, 0.4615], ["Sn", "2i", 0.2876, 0.787, 0.9062], ["O", "2i", 0.2675, 0.3668, 0.1292], ["S", "2i", 0.2475, 0.7322, 0.5038]], "relaxed_in": "r²SCAN", "starting_structure": "a calculated one from the Open Quantum Materials Database"}, "values": {"neel_temperature_K": null, "mean_field_temperature_K": null, "curie_weiss_temperature_K": -599, "model_keeps_the_order": null, "magnon_bandwidth_meV": null, "mean_spins_with_what_they_induce_μB": {"Ni": 1.8}, "chief_couplings": [{"pair": "Ni–Ni", "distance_Å": 3.4, "neighbours": 1, "spins": "opposed", "J_meV": 11.2}, {"pair": "Ni–Ni", "distance_Å": 3.4, "neighbours": 1, "spins": "parallel", "J_meV": 9.7}, {"pair": "Ni–Ni", "distance_Å": 3.4, "neighbours": 1, "spins": "parallel", "J_meV": 3.7}, {"pair": "Ni–Ni", "distance_Å": 4.62, "neighbours": 2, "spins": "opposed", "J_meV": -41.8}, {"pair": "Ni–Ni", "distance_Å": 4.91, "neighbours": 2, "spins": "opposed", "J_meV": -42.0}, {"pair": "Ni–Ni", "distance_Å": 5.93, "neighbours": 1, "spins": "parallel", "J_meV": -3.4}, {"pair": "Ni–Ni", "distance_Å": 6.74, "neighbours": 2, "spins": "parallel", "J_meV": -12.0}, {"pair": "Ni–Ni", "distance_Å": 6.74, "neighbours": 2, "spins": "parallel", "J_meV": 7.7}]}, "ground_state": {"method": "r²SCAN", "program": "dft", "energy_above_hull_meV_per_atom": 248, "magnetic_order": "antiferromagnetic"}, "notes_on_the_results": {"notes": ["Some of its fitted couplings may be false, so none of these values can be relied on.", "They are fitted to E = −Σ J e·e over pairs of unit vectors, so a positive J favours parallel spins. There are 16 couplings, out to 7.4 Å, which take in those of longer bonds. Of the couplings, 8 are too small to tell from none, and taken as none. The fit misses the energies by 2.7 meV per spin, where those energies span 190 meV per spin. With only 7 of the couplings it misses by 5.9, so the others may be standing in for something else, and the results are rough.", "All of one atom's couplings add up to: Ni +158 meV. In such a sum each counts as positive where it favours this order. In the model, parallel spins lie 156 meV per spin above this order, with the structure held.", "Cooled in UppASD, the model ends in another collinear order, 3.4 meV per spin below this order. That gain is 4.1% of the cooled state's energy. In that state the Ni–Ni pairs at 5.93 Å that are parallel in this order have a mean cosine of −1.00. The gain is under twice what the fit misses its own energies by, so it doesn't show which state is really lower.", "In a classical Monte Carlo (UppASD) the cooled state orders at 342 K, against 637 K in mean field. Since that state isn't the collinear order that was calculated, neither of its temperatures is given as a value. In one direction its order has next to no stiffness, since its layers or chains are hardly coupled or since couplings cancel, and a lone layer or chain of such spins never quite orders. So the Monte Carlo's figure is only an estimate: the temperature at which the order spreads across the finite sample that was simulated, or across one of its layers. Whether and where the real crystal orders would depend on its anisotropy and on quantum fluctuations, which are left out.", "The fit has strong couplings of opposite signs at about 6.7 Å. They may stand in for a longer bond that it lacks, in which case its ordering temperature and magnons may be far off.", "The remaining notes are on the crystal's structure and ground state.", "The crystal's relaxation began in space group P4/nmm with 8 atoms in the primitive cell, and didn't keep that symmetry.", "Against the structure on which the magnetic orders were first compared, the lowest one's relaxation strains the crystal by up to 28.0% and shifts atoms by up to 0.33 Å.", "Without a U, the gap in r²SCAN of a compound with moments on an open d shell can be several times too narrow."]}, "run_times": {"this_property": ["r²SCAN single point, 24 runs (spin-polarised): from 15 s to 42 s (both of those: 32 atoms, 48 k-points) on 16 vCPUs (AMD EPYC), summing to 9.7 min.", "UppASD, classical Heisenberg Monte Carlo temperature scan with the model's ground state (4 spins and 24 couplings per cell, supercells of some thousands of spins): 20 s on 16 vCPUs (Intel Xeon).", "Together these used 2.7 vCPU-hours."]}}